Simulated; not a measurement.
{"formula": "C6H6BrN5", "space_group": "P2_1", "property": "band gap under pressure", "method": {"name": "r²SCAN+rVV10, from cells of slightly less and more volume with the shape and atoms relaxed, at 0 K", "program": "dft", "known_error": "In our tests of r²SCAN on nine mostly stiff crystals without moments, the gap's dE/d ln V was on average 1.0 eV from the measured one and its dE/dP 7 meV per GPa, though a soft crystal's error per GPa can be many times that."}, "notes": ["Its molecules, chains or layers are only weakly bound to one another, so the modulus, and any slope per GPa, is rough.", "The remaining notes are on the crystal's structure and ground state.", "In a crystal of molecules, the gap in r²SCAN+rVV10 was typically 35 to 45% narrower than by G₀W₀ in our tests."], "caution": "Some of these results are doubtful; see the notes after them.", "values": {"gap_slope_with_pressure_meV_per_GPa": 30.6, "gap_slope_with_log_volume_eV": -0.48, "least_direct_gap_slope_with_log_volume_eV": -0.44, "hydrostatic_bulk_modulus_GPa": 15.5}, "structure": {"cell": {"a": 4.734, "b": 7.715, "c": 10.923, "beta": 90.15}, "sites": [["C", "2a", 0.0052, 0, 0.1911], ["C", "2a", 0.0761, 0.1618, 0.1476], ["C", "2a", 0.0927, 0.7643, 0.3422], ["C", "2a", 0.1494, 0.9353, 0.2931], ["C", "2a", 0.3581, 0.0361, 0.3493], ["C", "2a", 0.4181, 0.1973, 0.3026], ["H", "2a", 0.0245, 0.7193, 0.9317], ["H", "2a", 0.1572, 0.4266, 0.8563], ["H", "2a", 0.2579, 0.1609, 0.7656], ["H", "2a", 0.3314, 0.3751, 0.1668], ["H", "2a", 0.4718, 0.9889, 0.4285], ["H", "2a", 0.4247, 0.7834, 0.6584], ["N", "2a", 0.0862, 0.0082, 0.6314], ["N", "2a", 0.1097, 0.1546, 0.6947], ["N", "2a", 0.1255, 0.5291, 0.4434], ["N", "2a", 0.2406, 0.6866, 0.4299], ["N", "2a", 0.2774, 0.2544, 0.2038], ["Br", "2a", 0.4523, 0.6202, 0.0858]], "relaxed_in": "r²SCAN+rVV10", "starting_structure": "a measured one from the Crystallography Open Database"}, "ground_state": {"method": "r²SCAN+rVV10", "program": "dft", "energy_above_hull_meV_per_atom": 274, "band_gap_eV": 2.47, "magnetic_order": "none"}, "notes_on_the_results": {"notes": ["With 2% less and more volume (steps of 0.02 in ln V), and the shape and atoms relaxed, the pressure changes by +0.34 and −0.29 GPa, which is a bulk modulus of 15.5 GPa. Each 1% of volume changes a by 0.51%, b by 0.07% and c by 0.42%, and the angles too.", "The r²SCAN+rVV10 gap changes by +10 meV when squeezed and by −9 meV when stretched, so dE/d ln V is −0.48 eV and dE/dP is 30.6 meV per GPa.", "The least direct gap changes by +9 meV when squeezed and by −8 meV when stretched, so its dE/d ln V is −0.44 eV and its dE/dP is 28.0 meV per GPa.", "A slope of under 1 eV in the volume is within the method's error, so even its sign is unsure."]}, "run_times": {"this_property": ["r²SCAN+rVV10 relaxation in a fixed cell, 9 runs (36 atoms, 96 k-points): from 19 s (4 steps) to 59 s (8 steps) on 16 vCPUs, summing to 5.3 min.", "r²SCAN+rVV10 single point with band energies, 3 runs (36 atoms, 30 k-points, bands at 35 k-points): 13 to 19 s each on 16 vCPUs (Intel Xeon), summing to 46 s.", "Together these used 97 vCPU-minutes."]}}